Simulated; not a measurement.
{"formula": "KSc(SO4)2", "space_group": "P-3m1", "property": "infrared spectrum", "method": {"name": "r²SCAN, from the harmonic vibrations at Γ and the Born charges", "program": "dft", "known_error": "In our tests of r²SCAN on 200 measured infrared and Raman lines of 41 crystals, half of the frequencies were within 1.6% and nine in ten within 7%, soft ones worst, but no intensity was compared with a measurement."}, "notes": ["By symmetry, the optical modes are 4A1g + 5Eg, seen in Raman spectra alone; 5A2u + 6Eu, seen in infrared spectra alone; and A1u + A2g, seen in neither.", "Only a few kinds of bond are examined in naming a mode's motion, so it may also stretch others.", "The lines are at their harmonic, transverse frequencies, and a negative one is imaginary. Stability away from Γ wasn't calculated. Intensities are areas, averaged over directions and for a mole of the formula as it's written. A relative one has the largest as 100, and is null where symmetry forbids the line. Brackets give the direction of the field that is absorbed. Only the main shares of the kinetic energy are given.", "The remaining notes are on the crystal's structure and ground state.", "The gap in r²SCAN is typically 20 to 30% too narrow, by our tests."], "caution": "Some of these results are doubtful; see the notes after them.", "structure": {"cell": {"a": 5.244, "c": 7.539}, "sites": [["K", "1a", 0, 0, 0], ["Sc", "1b", 0, 0, 0.5], ["S", "2d", "1/3", "2/3", 0.2626], ["O", "2d", "1/3", "2/3", 0.0712], ["O", "6i", 0.1805, 0.8195, 0.3323]], "relaxed_in": "r²SCAN", "starting_structure": "a calculated one from the Materials Cloud three-dimensional crystals database, as copied in the data set Massive Atomic Diversity"}, "values": {"infrared_active_lines": 11, "strongest_line_cm-1": null, "as_calculated_for_the_unstable_structure": {"strongest_line_cm-1": 1049, "its_intensity_km_per_mol": 6246, "total_intensity_km_per_mol": 10925, "highest_polar_longitudinal_frequency_cm-1": 1308, "lines": [{"frequency_cm-1": -79, "symmetry": "A2g", "relative_intensity": null, "raman_active": false, "kinetic_energy": "O 100%", "motion": "turns SO₄ groups"}, {"frequency_cm-1": -27, "symmetry": "Eg", "relative_intensity": null, "raman_active": true, "kinetic_energy": "O 94%", "motion": "turns SO₄ groups"}, {"frequency_cm-1": 76, "symmetry": "Eu (⊥ c)", "relative_intensity": 1, "raman_active": false, "kinetic_energy": "K 85%"}, {"frequency_cm-1": 88, "symmetry": "A1u", "relative_intensity": null, "raman_active": false, "kinetic_energy": "O 100%", "motion": "turns SO₄ groups"}, {"frequency_cm-1": 124, "symmetry": "Eu (⊥ c)", "relative_intensity": 0, "raman_active": false, "kinetic_energy": "O 99%", "motion": "turns SO₄ groups"}, {"frequency_cm-1": 132, "symmetry": "A2u (∥ c)", "relative_intensity": 2, "raman_active": false, "kinetic_energy": "K 84%"}, {"frequency_cm-1": 178, "symmetry": "Eg", "relative_intensity": null, "raman_active": true, "kinetic_energy": "O 79%, S 21%", "motion": "shifts SO₄ groups"}, {"frequency_cm-1": 214, "symmetry": "A1g", "relative_intensity": null, "raman_active": true, "kinetic_energy": "O 64%, S 36%", "motion": "shifts SO₄ groups"}, {"frequency_cm-1": 269, "symmetry": "Eu (⊥ c)", "relative_intensity": 31, "raman_active": false, "kinetic_energy": "Sc 74%, O 26%"}, {"frequency_cm-1": 376, "symmetry": "A2u (∥ c)", "relative_intensity": 7, "raman_active": false, "kinetic_energy": "Sc 81%", "motion": "stretches Sc–O"}, {"frequency_cm-1": 416, "symmetry": "Eu (⊥ c)", "relative_intensity": 0, "raman_active": false, "kinetic_energy": "O 100%", "motion": "bends SO₄ groups"}, {"frequency_cm-1": 437, "symmetry": "Eg", "relative_intensity": null, "raman_active": true, "kinetic_energy": "O 100%", "motion": "bends SO₄ groups"}, {"frequency_cm-1": 574, "symmetry": "A2u (∥ c)", "relative_intensity": 3, "raman_active": false, "kinetic_energy": "O 73%, S 26%", "motion": "bends SO₄ groups"}, {"frequency_cm-1": 597, "symmetry": "A1g", "relative_intensity": null, "raman_active": true, "kinetic_energy": "O 80%, S 20%", "motion": "bends SO₄ groups"}, {"frequency_cm-1": 628, "symmetry": "Eg", "relative_intensity": null, "raman_active": true, "kinetic_energy": "O 67%, S 33%", "motion": "bends SO₄ groups"}, {"frequency_cm-1": 640, "symmetry": "Eu (⊥ c)", "relative_intensity": 0, "raman_active": false, "kinetic_energy": "O 64%, S 31%", "motion": "bends SO₄ groups"}, {"frequency_cm-1": 1043, "symmetry": "Eg", "relative_intensity": null, "raman_active": true, "kinetic_energy": "O 60%, S 40%", "motion": "stretches S–O antisymmetrically"}, {"frequency_cm-1": 1049, "symmetry": "Eu (⊥ c)", "relative_intensity": 100, "raman_active": false, "kinetic_energy": "O 58%, S 42%", "motion": "stretches S–O antisymmetrically"}, {"frequency_cm-1": 1062, "symmetry": "A2u (∥ c)", "relative_intensity": 6, "raman_active": false, "kinetic_energy": "O 98%", "motion": "stretches S–O symmetrically"}, {"frequency_cm-1": 1079, "symmetry": "A1g", "relative_intensity": null, "raman_active": true, "kinetic_energy": "O 100%", "motion": "stretches S–O symmetrically"}, {"frequency_cm-1": 1227, "symmetry": "A2u (∥ c)", "relative_intensity": 25, "raman_active": false, "kinetic_energy": "O 57%, S 42%", "motion": "stretches S–O antisymmetrically"}, {"frequency_cm-1": 1304, "symmetry": "A1g", "relative_intensity": null, "raman_active": true, "kinetic_energy": "O 56%, S 44%", "motion": "stretches S–O antisymmetrically"}]}}, "ground_state": {"method": "r²SCAN", "program": "dft", "energy_above_hull_meV_per_atom": 13, "magnetic_order": "none"}, "notes_on_the_results": {"notes": ["No line or strength counts as a value, since the structure is unstable.", "The Born charges, as means over directions and each element's atoms, are 1.22 for K, 4.37 for Sc, 4.18 for S and −1.74 for O. A line's dipole needn't follow from the mean Born charges, since their principal values run from −3.66 to −0.96 for O.", "An imaginary frequency means that in r²SCAN the crystal would distort along that vibration. Moving the atoms along the vibration at 79i cm⁻¹ would lower the space group to P-3.", "The remaining notes are on the crystal's structure and ground state.", "The crystal lies 13 meV per atom above another structure of this formula, one from the Materials Project in space group C2/m."]}, "run_times": {"this_property": ["r²SCAN DFPT Γ-point phonons, permittivity and Born charges with their ground state (12 atoms, 75 k-points, further k-points of its own for the field's response): 19 s on 16 vCPUs (AMD EPYC)."]}}